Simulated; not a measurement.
{"formula": "Sr2ZnGa7", "space_group": "P-4m2", "property": "electric field gradients and quadrupole couplings", "method": {"name": "r²SCAN", "program": "dft", "known_error": "In our tests on 74 crystals, 83 quadrupole couplings of various elements lay typically 10% from the measured ones, and within 25% four times in five, though small ones can be far off."}, "notes": ["The gradients are for atoms at rest. Vzz is the tensor's principal value of largest size. A coupling is the size of eQVzz/h, for the isotope's tabulated quadrupole moment Q (Stone, IAEA, INDC(NDS)-0833, 2021). A site's number counts its element's sites in the structure's order."], "caution": "Some of these results are doubtful; see the notes after them.", "values": {"sites": {"Sr": {"Vzz_1e21_V_per_m2": 2.14, "asymmetry": 0.57, "isotope": "87Sr", "quadrupole_coupling_size_MHz": 15.8, "highest_NQR_line_MHz": 2.56}, "Zn": {"Vzz_1e21_V_per_m2": -4.4, "asymmetry": 0.0, "isotope": "67Zn", "quadrupole_coupling_size_MHz": 13.0, "highest_NQR_line_MHz": 3.9}, "Ga1": {"Vzz_1e21_V_per_m2": -5.31, "asymmetry": 0.0, "Vzz_axis": "along c", "isotope": "69Ga", "quadrupole_coupling_size_MHz": 21.9, "highest_NQR_line_MHz": 11.0}, "Ga2": {"Vzz_1e21_V_per_m2": -5.93, "asymmetry": 0.0, "Vzz_axis": "along c", "isotope": "69Ga", "quadrupole_coupling_size_MHz": 24.5, "highest_NQR_line_MHz": 12.2}, "Ga3": {"Vzz_1e21_V_per_m2": -6.44, "asymmetry": 0.0, "Vzz_axis": "along c", "isotope": "69Ga", "quadrupole_coupling_size_MHz": 26.6, "highest_NQR_line_MHz": 13.3}, "Ga4": {"Vzz_1e21_V_per_m2": -2.31, "asymmetry": 0.08, "Vzz_axis": "along c (towards a neighbouring Ga)", "isotope": "69Ga", "quadrupole_coupling_size_MHz": 9.56, "highest_NQR_line_MHz": 4.79}, "Ga5": {"Vzz_1e21_V_per_m2": 1.44, "asymmetry": 0.12, "Vzz_axis": "at right angles to c", "isotope": "69Ga", "quadrupole_coupling_size_MHz": 5.97, "highest_NQR_line_MHz": 2.99}}}, "structure": {"cell": {"a": 4.372, "c": 10.798}, "sites": [["Sr", "2g", 0, 0.5, 0.2483], ["Zn", "1a", 0, 0, 0], ["Ga", "1b", 0.5, 0.5, 0], ["Ga", "1c", 0.5, 0.5, 0.5], ["Ga", "1d", 0, 0, 0.5], ["Ga", "2g", 0, 0.5, 0.6347], ["Ga", "2g", 0, 0.5, 0.8685]], "relaxed_in": "r²SCAN", "starting_structure": "a calculated one from the Alexandria database"}, "ground_state": {"method": "r²SCAN", "program": "dft", "energy_above_hull_meV_per_atom": 0, "magnetic_order": "none"}, "notes_on_the_results": {"notes": ["At Ga5, a coarser mesh of k-points changes the gradient by 8%.", "By Löwdin's projections, Ga1's p orbital along the axis of Vzz holds 0.79 electrons, and the two across it 0.73 each on average; Ga2's p orbital along the axis of Vzz holds 0.77 electrons, and the two across it 0.61 each on average; Ga3's p orbital along the axis of Vzz holds 0.77 electrons, and the two across it 0.61 each on average. These counts move charge from anions to cations, so they compare only between sites with like neighbours, and to about 0.03 electron. In our tests an imbalance of under 0.2 electron followed the gradient poorly.", "At Sr and Zn, a coarser mesh of k-points may change the gradient by up to a quarter, or by 0.04 × 10²¹ V/m² where it is small."]}, "run_times": {"this_property": ["r²SCAN single point with electric field gradients, 2 runs (10 atoms): 11 s (968 k-points) and 27 s (1,960 k-points) on 16 vCPUs (AMD EPYC).", "r²SCAN single point (10 atoms, 432 k-points): 39 s on 4 vCPUs (AMD EPYC).", "Together these used 13 vCPU-minutes."]}}